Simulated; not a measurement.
{"formula": "C20H28N8Na2NiO6", "space_group": "P-1", "property": "surface energy and band edges", "of": {"face": "(0 1 2)", "termination": "H (out of 3 H), with NH (out of CNH) at 0.50 Å, C (out of C2NH2) at 0.86 Å, CH at 1.16 Å, CNH2 (out of C2NH2) at 1.88 Å, OH at 2.11 Å, C (out of CNH) at 2.32 Å, C2O at 2.48 Å, 2 H (out of 3 H) at 2.73 Å and Na at 2.87 Å beneath it as cut"}, "method": {"name": "r²SCAN+rVV10 on a slab, with HSE06 for the band edges that are marked so", "program": "dft", "known_error": "Magnets with a gap are untested, and on ten faces of other crystals ionisation energies were on average 0.8 eV too low in r²SCAN and 0.4 eV off in HSE06, and up to 1.7 and 1.1 too low."}, "notes": ["The slab was started in the crystal's magnetic order, and no other was tried at the face.", "The band edges are the crystal's own, and leave out the face's states in the gap.", "Layers, chains or molecules can stay where the learned potential left them, with forces under the limit, so the outer atoms' moves are unsure.", "The moments are sizes, for each element's outermost atoms, however deep those lie. Each is within a sphere whose radius is about 0.4 of its atom's shortest bond, so a change in that bond at the face changes the value by that alone.", "The cut isn't flat, but goes round some atoms.", "The cut breaks 1.6 Na–O (2.37 Å) and 1.6 Ni–N (2.05 Å) bonds per nm², for the two new faces together.", "The slab's atoms weren't shaken in DFT, so any distortion that orders the orbitals at the face may have been missed. In our tests with a U on six faces whose ions have a choice of orbitals, shaking lowered two surface energies, by 12 and 23%.", "The slab is bare and stoichiometric. A learned potential (PET-OMat) chose its cut and starting positions, from which r²SCAN+rVV10 relaxed it, with its middle held. A reconstruction may have been missed.", "The remaining notes are on the crystal's structure and ground state.", "Without a U, the gap in r²SCAN+rVV10 of a compound with moments on an open d shell can be several times too narrow.", "r²SCAN+rVV10 can choose the wrong magnetic order, or give one to a crystal that really has none."], "caution": "Some of these results are doubtful; see the notes after them.", "structure": {"cell": {"a": 7.53, "b": 9.222, "c": 9.886, "alpha": 66.7, "beta": 90.07, "gamma": 89.5}, "sites": [["Na", "2i", 0.0236, 0.3718, 0.913], ["Ni", "1a", 0, 0, 0], ["C", "2i", 0.1442, 0.7966, 0.3256], ["C", "2i", 0.1523, 0.6018, 0.5583], ["C", "2i", 0.1572, 0.2735, 0.2235], ["C", "2i", 0.2277, 0.0879, 0.4711], ["C", "2i", 0.2831, 0.8777, 0.8702], ["C", "2i", 0.3097, 0.3672, 0.3912], ["C", "2i", 0.3395, 0.1418, 0.8783], ["C", "2i", 0.3495, 0.7545, 0.818], ["C", "2i", 0.3804, 0.0156, 0.8369], ["C", "2i", 0.4645, 0.2789, 0.8299], ["O", "2i", 0.1381, 0.8447, 0.9421], ["O", "2i", 0.1508, 0.4043, 0.1187], ["O", "2i", 0.2047, 0.1511, 0.951], ["N", "2i", 0.0892, 0.8846, 0.2118], ["N", "2i", 0.1047, 0.4996, 0.6663], ["N", "2i", 0.2251, 0.7123, 0.4467], ["N", "2i", 0.2276, 0.2451, 0.3555], ["H", "2i", 0.1035, 0.1676, 0.2136], ["H", "2i", 0.1594, 0.0886, 0.5685], ["H", "2i", 0.1627, 0.007, 0.4319], ["H", "2i", 0.2471, 0.3714, 0.4891], ["H", "2i", 0.2596, 0.7495, 0.7328], ["H", "2i", 0.2922, 0.4802, 0.2991], ["H", "2i", 0.3462, 0.6382, 0.9088], ["H", "2i", 0.3639, 0.047, 0.5041], ["H", "2i", 0.4447, 0.3489, 0.7123], ["H", "2i", 0.4514, 0.341, 0.4138], ["H", "2i", 0.4374, 0.3541, 0.8893], ["H", "2i", 0.3976, 0.7616, 0.1536], ["H", "2i", 0.4833, 0.7782, 0.7737], ["H", "2i", 0.5033, 0.0252, 0.7771]], "relaxed_in": "r²SCAN+rVV10", "starting_structure": "a measured one from the Crystallography Open Database", "slab": {"atoms": 325, "thickness_A": 24.4, "surface_cell": {"a": 7.53, "b": 17.14, "gamma": 89.4}}}, "values": {"surface_energy_J_per_m2": null, "ionisation_energy_eV": 5.73, "electron_affinity_eV": 2.74, "ionisation_energy_hse06_eV": 6.69, "electron_affinity_hse06_eV": 2.37, "gap_at_face_eV": 1.89, "empty_surface_states_below_conduction_bottom_eV": 1.11, "tensile_surface_stress_averaged_over_directions_N_per_m": 0.0, "outer_atoms_move_out_from_slab_middle_A": {"H": 0.08}, "moment_within_spheres_of_topmost_atoms_μB": {"Ni": 1.61}, "their_moment_within_spheres_in_the_crystal_μB": {"Ni": 1.65}}, "ground_state": {"method": "r²SCAN+rVV10", "program": "dft", "energy_above_hull_meV_per_atom": 192, "magnetic_order": "ferromagnetic", "kind_of_order_is_decided_in_this_method": false}, "notes_on_the_results": {"notes": ["Relaxed in a learned potential, the crystal would itself distort in this face's cell. That may have lowered the surface energy by up to 0.04 J/m², so it isn't given as a value. The slab's free planes may have distorted too, so its other values are less sure.", "The gap at the face isn't converged with thickness: a thinner slab's is at most 1.58 eV.", "Another cut of this face, which the learned potential puts about as low or lower, wasn't calculated to the end or failed a check.", "The remaining notes are on the crystal's structure and ground state.", "Its volume ends 7% smaller than in the measured structure from which it began. The calculation leaves out thermal and zero-point expansion.", "The magnetic order is undecided, since the lowest states are too close to rank with confidence. The spins lie 7.5 Å or more apart and hardly couple, so they would be paramagnetic at all but the lowest temperatures."]}, "run_times": {"this_property": ["The learned potential PET-OMat, first guess at the structure, which DFT may not use (65 atoms): 57 s on 4 vCPUs (AMD EPYC).", "The learned potential PET-OMat, screening and relaxations of candidate slabs, 7 runs: from 8 s (at most 96 atoms) to 23 min (at most 200 atoms, 14 faces) on 16 vCPUs, summing to 48 min.", "r²SCAN+rVV10 relaxation in a fixed cell, 8 runs (spin-polarised, cell with vacuum): from 2.7 min (195 atoms, 3 k-points, 13 steps) to 12 min (325 atoms, 3 k-points, 11 steps) on 16 vCPUs (Intel Xeon), summing to 55 min.", "r²SCAN+rVV10 single point, 15 runs (spin-polarised): from 41 s (65 atoms, 30 k-points) to 5.8 min (325 atoms, 6 k-points, cell with vacuum) on 16 vCPUs, summing to 35 min.", "r²SCAN+rVV10 single point with band energies, 5 runs (spin-polarised): from 23 s (65 atoms, 18 k-points, bands at 1 k-point) to 15 min (325 atoms, 6 k-points, bands at 17 k-points, cell with vacuum) on 16 vCPUs (Intel Xeon), summing to 43 min.", "HSE06 single point with band energies (65 atoms, 18 k-points, bands at 2 k-points, spin-polarised): 50 s on 32 vCPUs (AMD EPYC).", "HSE06 single point, 4 runs (spin-polarised, cell with vacuum): from 3.1 min (130 atoms, 4 k-points) to 13 min (195 atoms, 2 k-points) on 16 vCPUs, summing to 31 min.", "Together these used 57 vCPU-hours.", "These runs were for 4 cuts of its faces together."]}}